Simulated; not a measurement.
{"formula": "LaRhSn2", "space_group": "Cmcm", "property": "orbital make-up of the electronic states", "method": {"name": "r²SCAN, with Löwdin's projections of the states", "program": "our DFT code", "known_error": "In our tests on 61 crystals, our DFT code and VASP agreed within 0.05 eV on a centre and 1 point on a share nine times in ten, but another choice of orbitals often changes a share by 10 to 60% of itself, and typically moves a centre by 0.1 eV, or by 0.3 for an early metal's d and 0.7 for a metal's p."}, "notes": ["Our DFT code projects the states on free atoms' orbitals, made orthogonal by Löwdin's method, and our own script averages over energy, so counts and shares are approximate.", "A shell's centre is the mean energy of the middle 80% of its filled states, over all its element's atoms, and its marks are the means around their 10% and 90% points. Its count includes its share of the bonds, so a formally empty shell has one too.", "Energies are from the Fermi level, and states are counted down to −12 eV, or −17 for La 5d, Sn 5s and Sn 5p. A shell may have gaps between its marks, so its centre is a mean and needn't be a level. Weight in a distant band can pull a mark far out, and the centre too.", "Densities of states are of both spins, and are converged to about 5%, except beside narrow peaks and in dips. Those at the Fermi level are averaged over about 0.1 eV, so beside a steep edge they take in its tail.", "The rest of the states lies in shells that aren't named, such as most elements' outer s, or in no orbital, as between the atoms. Most metals' empty p shells aren't projected on, so their neighbours' counts and shares take in part of that weight.", "The d shell of La is wide enough to take in part of the neighbours' states, so its weight in the filled states and at the Fermi level can be too high.", "The f shell of La is empty in the free atom, so its count is mixed in from other states, and its weight in the filled states and at the Fermi level depends much on the projection.", "These states are calculated without spin–orbit coupling, which would split Sn 5p."], "structure": {"cell": {"a": 4.666, "b": 17.208, "c": 9.7}, "sites": [["La", "4a", 0, 0, 0], ["La", "4c", 0, 0.2046, 0.25], ["Rh", "8f", 0, 0.353, 0.5035], ["Sn", "4c", 0, 0.4086, 0.25], ["Sn", "4c", 0, 0.5736, 0.25], ["Sn", "8f", 0, 0.1977, 0.589]], "relaxed_in": "r²SCAN", "starting_structure": "a calculated one from the Materials Project"}, "values": {"filled_shells": {"La 5d": {"electrons_per_atom": 2.1, "centre_eV": -2.33, "lower_mark_eV": -7.0, "upper_mark_eV": -0.4}, "La 4f": {"electrons_per_atom": 0.2, "centre_eV": -1.57, "lower_mark_eV": -4.5, "upper_mark_eV": -0.3}, "Rh 4d": {"electrons_per_atom": 8.5, "centre_eV": -2.35, "lower_mark_eV": -3.9, "upper_mark_eV": -1.0}, "Sn 5s": {"electrons_per_atom": 1.3, "centre_eV": -7.54, "lower_mark_eV": -9.3, "upper_mark_eV": -3.8}, "Sn 5p": {"electrons_per_atom": 2.6, "centre_eV": -2.68, "lower_mark_eV": -6.0, "upper_mark_eV": -0.7}}, "states_at_the_fermi_level_per_eV_per_atom": 0.45, "mean_states_per_eV_per_atom_in_ranges_from_the_fermi_level": {"−1.5 to 0 eV": 0.73, "−0.3 to 0 eV": 0.39, "0 to 0.3 eV": 0.43, "0 to 1.5 eV": 0.42}, "shares_at_the_fermi_level_percent": {"La 5d": 31, "Sn 5p": 31, "Rh 4d": 23, "Sn 5s": 5, "La 4f": 4, "the rest": 5}, "states_at_the_fermi_level_per_eV_per_atom_of_its_element": {"La 5d": 0.56, "La 4f": 0.075, "Rh 4d": 0.41, "Sn 5s": 0.043, "Sn 5p": 0.28}}, "ground_state": {"method": "r²SCAN", "program": "our DFT code", "energy_above_hull_meV_per_atom": 0, "magnetic_order": "none"}, "notes_on_the_results": {"notes": ["Within 1.5 eV of the Fermi level the density of states, per eV and atom and averaged over about 0.1 eV, is highest (1.09) at −1.35 eV. Within 1.5 eV of the Fermi level it is lowest (0.34) at +0.95 eV."]}, "run_times": {"this_property": ["Our DFT code, r²SCAN single point with density of states (16 atoms, 256 k-points, 1,575-point k-mesh for the density of states): 94 s on 16 vCPUs (AMD EPYC)."]}}